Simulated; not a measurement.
{"formula": "ZrMnSb2", "space_group": "P-3m1", "property": "optical response and colour of a metal", "method": {"name": "r²SCAN", "program": "dft", "known_error": "In our tests on 21 metals, its reflectance near 633 nm missed the measured one by 4 percentage points in the median, but by 19 to 28 in copper, TiN and AuAl₂, and in an earlier test by 38 in VN."}, "notes": ["The spectrum is that of independent particles, without local fields or spin–orbit coupling. The free electrons' damping isn't calculated, but taken as 0.1 eV. The transitions between bands are smeared by 0.1 eV, and their lifetimes, which would smooth peaks and dips, are left out.", "A reflectance is a flat surface's at normal incidence, and the colour is that of its mirror reflection in daylight. They and ε are means over polarisations. The film is free-standing and has that mean ε, and the sunlight is AM1.5G. The sphere is far smaller than the wavelength, and a value for a range is a mean over photon energy.", "These are the figures of the magnetic order that is given, and can change much with that order. The plasma energy and colour can be far off if the moments are false.", "The lowest plasmon is taken as the first energy at which ε₁ rises through zero with an ε₂ under 2, or under 5 if that zero is sharp. The strongest peak of energy loss can lie far higher. Over 8 eV ε₁ often grazes zero, so the plasmon can be many eV wide, and another zero could have counted. Its energy hasn't been tested against measurement.", "The remaining notes are on the crystal's structure and ground state.", "r²SCAN can give a metal moments that are too large, or that the real one lacks, and can choose the wrong order."], "values": {"unscreened_plasma_energy_of_free_electrons_eV": 4.31, "least_unscreened_plasma_energy_over_polarisations_eV": 4.1, "polarisation_of_plasmon_and_onset": "none, as they are those of the mean ε", "lowest_plasmon_eV": 16.42, "interband_onset_eV": null, "reflectance_percent": {"450 nm": 48, "550 nm": 47, "633 nm": 46, "650 nm": 46}, "permittivity_at_633_nm": {"ε1": 5.2, "ε2": 16}, "interband_ε2": {"0.5 eV": 12, "0.75 eV": 14, "1 eV": 24, "1.25 eV": 20, "1.5 eV": 17, "2 eV": 16, "3 eV": 12, "5 eV": 9.7}, "colour_CIELAB": {"L*": 74, "a*": 1, "b*": 0, "C*": 1}, "sunlight_absorbed_by_an_opaque_piece_percent": 50, "daylight_through_a_10_nm_film_percent": 28, "width_of_hyperbolic_range_eV": 0.0, "absorption_of_a_small_sphere_in_water_um2_per_um3": {"400 to 700 nm": 15, "700 to 1350 nm": 6.8}, "mean_interband_ε2_from_800_to_2500_nm": 18}, "structure": {"cell": {"a": 4.062, "c": 6.592}, "sites": [["Zr", "1a", 0, 0, 0], ["Mn", "1b", 0, 0, 0.5], ["Sb", "2d", "1/3", "2/3", 0.269]], "relaxed_in": "r²SCAN", "starting_structure": "a calculated one from the Alexandria database"}, "ground_state": {"method": "r²SCAN", "program": "dft", "energy_above_hull_meV_per_atom": 0, "magnetic_order": "ferromagnetic"}, "notes_on_the_results": {"notes": ["The free electrons' plasma energy is 4.31 eV (4.4 across c and 4.1 along c). The mean ε₁ first rises through zero at 0.80 eV, but with an ε₂ of 20 that is too damped to count as a plasmon. The lowest zero that is sharp, or has little loss, is the plasmon at 16.42 eV.", "Up to 8 eV, the mean ε₂ of the transitions between bands has a local peak of 24 at 1.0 eV. It is already over 1 at 0.3 eV, the lowest energy that is looked at, so no onset is given. A clear window, in which it stays under 1 just above the plasmon, is looked for only where the plasmon lies under 5 eV.", "The absorption of a small sphere of it in water has no strong, clear peak between 0.5 and 5 eV, but rises to 47 μm² per μm³ by 5 eV. The sphere's plasmon needs ε₁ near −3.5 and a small ε₂.", "From 4.28 eV to 5.18 eV, ε₁ is negative for one polarisation and positive for another, and that is the widest of several such stretches. But to count as hyperbolic it has to be larger in size than ε₂ in both, and no such range is 0.05 eV wide. Within that stretch it comes nearest at 4.53 eV, where ε is 1.2 + 9.9i across c and −1.4 + 11i along c."]}, "run_times": {"this_property": ["r²SCAN single point with independent-particle optics (4 atoms, 3,072 k-points, 68 bands, k·p interpolation between the k-points, spin-polarised): 52 s on 16 vCPUs (AMD EPYC)."]}}